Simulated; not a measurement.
{"formula": "Rb4AuI2Cl", "space_group": "P2/m", "property": "refractive index and optical absorption", "method": {"name": "r²SCAN+rVV10 by independent particles, moved to HSE06's gap, without excitons, local fields, phonons or spin–orbit coupling", "program": "dft", "known_error": "In our tests on 54 crystals with direct gaps over 1.2 eV, it missed the refractive index measured below the gap by 3% on average, while Abbe numbers were about a quarter too high, and absorption near the edge was often only half the measured."}, "notes": ["If p, d or f levels of Au and I form a band edge, spin–orbit coupling mixes them, which can shrink the spread between polarisations.", "The onsets share the error of HSE06's gap. In our tests on 150 semiconductors to which it gave 1 to 4 eV, HSE06 missed the measured gap by 0.3 eV on average, and was up to about 1 eV too narrow in ionic ones.", "Coordinates of k are in the reciprocal axes of the conventional cell.", "The remaining notes are on the crystal's structure and ground state.", "In our tests on compounds of Rh, Ir, Pd, Pt or Au with oxygen or a halogen, the gap in r²SCAN+rVV10 was typically 30 to 50% narrower than HSE06's, which may itself be too wide.", "With spin–orbit coupling a gap in r²SCAN+rVV10 is usually too narrow, so it needn't be nearer the real one than the gap without."], "caution": "Some of these results are doubtful; see the notes after them.", "structure": {"cell": {"a": 8.555, "b": 4.943, "c": 8.595, "beta": 109.41}, "sites": [["Rb", "2m", 0.2246, 0, 0.7352], ["Rb", "2n", 0.2287, 0.5, 0.2499], ["Au", "1a", 0, 0, 0], ["I", "1e", 0.5, 0.5, 0], ["I", "1g", 0.5, 0, 0.5], ["Cl", "1f", 0, 0.5, 0.5]], "relaxed_in": "r²SCAN+rVV10", "starting_structure": "a calculated one from the Alexandria database"}, "values": {"refractive_index_at_long_wavelengths": 1.78, "electronic_permittivity": 3.18, "refractive_index_at_589_nm": 1.85, "refractive_index_at_589_nm_by_polarisation": {"at 3° from c": 1.84, "along b": 1.85, "nearly perpendicular to the bc plane": 1.85}, "birefringence_at_long_wavelengths": 0.011, "birefringence_at_589_nm": 0.015, "abbe_number": 16, "onset_of_direct_absorption_at_1_per_μm_eV": 3.96, "onset_above_band_gap_eV": 0.01, "onset_of_direct_absorption_at_10_per_μm_eV": 4.15, "direct_absorption_at_589_nm_per_μm": 0, "efficiency_of_an_ideal_solar_cell_0.5_μm_thick_by_direct_absorption_percent": 0.0}, "ground_state": {"method": "r²SCAN+rVV10", "program": "dft", "energy_above_hull_meV_per_atom": 42, "magnetic_order": "none"}, "notes_on_the_results": {"notes": ["Every transition is moved up by 0.28 eV, which makes the least direct gap 3.96 eV, as in HSE06. That is also its band gap.", "The transition across r²SCAN+rVV10's least direct gap, at the zone-boundary point k = (0, 0.5, 0.5), is allowed: its Kane energy 2|p|²/m is 2.41 eV, as a mean over polarisations.", "Some polarisation reaches 1 per μm at 3.96 eV, and at 4.17 eV all of them do, a spread of 0.21 eV. The first polarisation lies along b and the last at 32° from c, 90° apart.", "Up to 11 eV, the mean ε₂, smoothed by 0.1 eV, has peaks of 4.2 at 5.0 eV, 2.4 at 6.6 eV, 2.7 at 7.4 eV and 3.9 at 9.4 eV.", "Spin–orbit coupling, which is left out, narrows the least direct gap by 0.07 eV, and may move the onsets by as much."]}, "run_times": {"this_property": ["HSE06 single point with band energies (8 atoms, 16 k-points, bands at 3 k-points): 14 s on 16 vCPUs (Intel Xeon).", "r²SCAN+rVV10 single point with independent-particle optics (8 atoms, 54 k-points, 105 bands, k·p interpolation between the k-points): 73 s on 4 vCPUs (Intel Xeon).", "r²SCAN+rVV10 single point with independent-particle optics (8 atoms, 54 k-points, 1 k-point for the optics, 26 empty bands): 43 s on 4 vCPUs (Intel Xeon).", "Together these used 11 vCPU-minutes."]}}